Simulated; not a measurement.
{"formula": "AmBr3", "space_group": "Cmcm", "property": "relaxed structure and formation energy", "method": {"name": "r²SCAN+rVV10", "program": "dft", "known_error": "On compounds of Pa to Cm in our tests, with or without rVV10, it missed over 50 measured formation enthalpies by 0.07 to 0.08 eV per atom and 147 volumes by 2.2% on average."}, "notes": ["DFT took every step of the relaxation. No distortion of lower symmetry was looked for, except any that an order of spins or orbitals brings, so the crystal may be unstable against one.", "The values with spin–orbit coupling rest on a further run, with no atom moved and the spins started along c. All the others leave it out. With Pa to Cm we haven't tested the coupling's effect on the formation energy against measurement, and it can differ much between functionals and between programs.", "The hull is built from a list of measured and predicted phases of these elements, in the same method. Most of those were relaxed by a learned potential and then loosely by DFT, which in a few left the potential's cell as it was.", "In our tests the cohesive energies of Th to Cm missed by up to 1 eV per atom.", "The density takes Am's mass number as 243.", "A label such as Br1 counts that element's sites, in the structure's order.", "Nearly all the compounds of Am from which the hull is built are copies of like elements' compounds, so a missing competing phase is likelier than usual.", "A partly filled 5f shell has several states in r²SCAN, and a calculation can end in one that is up to 0.1 eV per atom above the lowest, with another gap and another ranking of the magnetic orders. In our tests against measurement, r²SCAN bound trivalent americium too weakly, by about 0.8 eV for each Am atom, and tetravalent by 0.4. So it can make americium divalent where it really isn't.", "The moments on americium are the spins alone, without the orbital moment. In trivalent americium, the usual kind, the orbital moment cancels the spin, so americium may really have no moment.", "Americium has no stable isotope, so this crystal is radioactive.", "r²SCAN+rVV10 can give a metal moments that are too large, or that the real one lacks, and can choose the wrong order."], "caution": "Some of these results are doubtful; see the notes after them.", "structure": {"cell": {"a": 4.038, "b": 12.757, "c": 9.159}, "sites": [["Am", "4c", 0, 0.2426, 0.25], ["Br", "4c", 0, 0.5811, 0.25], ["Br", "8f", 0, 0.1445, 0.5662]], "relaxed_in": "r²SCAN+rVV10", "before_relaxation": {"source": "a guess, made by putting other elements into another crystal's structure, with its cell estimated from like compounds, by learned potentials and a fit to DFT's volumes", "space_group": "C2/m", "cell": {"a": 13.199, "b": 4.1, "c": 9.204, "beta": 90.46}, "sites": [["Am", "4i", 0.2401, 0, 0.2481], ["Br", "4i", 0.1491, 0, 0.5673], ["Br", "4i", 0.1498, 0, 0.9326], ["Br", "4i", 0.4149, 0, 0.7493]]}}, "values": {"formation_energy_eV_per_atom": -1.842, "energy_above_hull_meV_per_atom": 0, "cohesive_energy_eV_per_atom": 3.61, "band_gap_eV": 0.0, "states_at_fermi_level_per_eV_per_atom": 0.11, "unenhanced_sommerfeld_coefficient_mJ_per_K2_per_mol_of_atoms": 0.25, "density_g_per_cm3": 6.8, "volume_Å3_per_atom": 29.49, "magnetic_order": "ferromagnetic", "kind_of_order_is_decided_in_this_method": false, "net_moment_μB_per_formula_unit": 6.0, "formation_energy_with_spin_orbit_eV_per_atom": -1.861, "band_gap_with_spin_orbit_eV": 0.0, "states_at_fermi_level_with_spin_orbit_per_eV_per_atom": 0.52, "dimensions_of_bonding": 2, "is_polar": false, "nearest_neighbours_Å": {"Am–Br": 2.88}, "neighbours": {"Am": "8 Br (2 at 2.88, 4 at 3.00 and 2 at 3.16 Å)", "Br1": "2 Am at 2.88 Å (89° apart)", "Br2": "3 Am (2 at 3.00 and 1 at 3.16 Å)"}, "lowest_mixture_of_other_formulas": [{"formula": "Am2Br5", "space_group": "P2_1/m", "share_of_atoms": 0.583, "formation_energy_eV_per_atom": -1.994, "structure_is_by_analogy": true}, {"formula": "AmBr4", "space_group": "P-1", "share_of_atoms": 0.417, "formation_energy_eV_per_atom": -1.448, "structure_is_by_analogy": true}], "energy_above_that_mixture_meV_per_atom": -76}, "measured": ["Measured: density 6.85 g/cm³ (orthorhombic, 298 K)."], "notes_on_the_results": {"notes": ["The states at the Fermi level are averaged over about 0.1 eV. Its bands overlap so little that this average may be what gives it most of them, so they and the Sommerfeld coefficient are only rough.", "The crystal's relaxation began in space group C2/m with 8 atoms in the primitive cell, and ended within 0.03 Å of the higher symmetry of space group Cmcm.", "Through its 8 Br, Am shares faces with 2 Am, and edges with 4 Am.", "The strongest bonds, judged by their lengths, form layers, and the shortest contact between those is Br–Br at 3.88 Å.", "The formation energy is relative to double hcp Am (antiferromagnetic in r²SCAN+rVV10, unlike the real metal) and solid Br₂.", "Another structure of this formula, one built by analogy with a form of UBr₃, in space group P2_1/m, lies 10 meV per atom above the crystal.", "The relaxed crystal is itself among the listed phases, one built by analogy with a form of SmBr₃.", "The magnetic order is undecided, since the lowest states are too close to rank with confidence.", "Any gap is under 0.05 eV, as the valence and conduction bands touch or nearly do. r²SCAN puts the filled 5f levels of americium too high and the empty ones too low, which can close a gap, and then makes its magnetic order unreliable. Such salts are usually insulators, so the real crystal may well have a gap.", "With spin–orbit coupling it has no gap, as the valence and conduction bands, of both spins together, touch. Without it there is none, as they touch. Spin–orbit coupling's change in the states at the Fermi level is so large that it may come from a sharp peak in the density of states, and is then unreliable."]}, "run_times": {"relaxation_and_ground_state": ["r²SCAN+rVV10 single point (8 atoms, 40 k-points, spin-polarised): 1.8 min on 4 vCPUs (Intel Xeon).", "r²SCAN+rVV10 single point, 12 runs (spin-polarised, light settings): from 18 s (8 atoms, 108 k-points) to 4.1 min (32 atoms, 32 k-points) on 16 vCPUs (Intel Xeon), summing to 13 min.", "r²SCAN+rVV10 relaxation, 6 runs (spin-polarised): from 91 s (8 atoms, 384 k-points, 2 steps) to 33 min (32 atoms, 96 k-points, 2 steps) on 16 vCPUs (Intel Xeon), summing to 70 min.", "r²SCAN+rVV10 single point with band energies, 4 runs (8 atoms, 384 k-points, spin-polarised): from 50 s (bands at 15 k-points) to 94 s (bands at 240 k-points) on 16 vCPUs (Intel Xeon), summing to 4.5 min.", "r²SCAN+rVV10 single point with density of states (8 atoms, 96 k-points, 768-point k-mesh for the density of states, spin-polarised): 44 s on 16 vCPUs (Intel Xeon).", "r²SCAN+rVV10+SOC single point with density of states (8 atoms, 96 k-points, 768-point k-mesh for the density of states): 3.5 min on 16 vCPUs (AMD EPYC).", "r²SCAN+rVV10+SOC single point with band energies (8 atoms, 96 k-points, bands at 16 k-points): 3.0 min on 16 vCPUs (Intel Xeon).", "Together these used 25 vCPU-hours."]}}